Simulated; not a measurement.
{"material": "amorphous Fe₆₀Al₁₉B₁₄Si₇", "nominal_atomic_percent": {"Al": 19.0, "B": 14.0, "Fe": 60.0, "Si": 7.0}, "how_its_cells_were_made": "The learned potential PET-OMat-S 1.0 cooled 4 melts of about 100 atoms (starting temperature 2400 to 2700 K) at 65 to 73 K/ps, with its pressure corrected to DFT's, to 45% of their starting temperature, and then to 300 K in a few ps. VASP, in r²SCAN at one k-point, with collinear spin from a ferromagnetic start, then relaxed each glass's atoms and volume at 0 K. So fast a quench leaves more disorder than a real glass has, and the composition may really crystallise or unmix.", "cell": "Number 4 of 4. One cell's values scatter about the glass's.", "atoms_in_the_cell": {"Al": 20, "B": 14, "Fe": 61, "Si": 7}, "structure": {"method": "A learned potential's quench, relaxed in r²SCAN by VASP.", "cubic_cell_side_angstrom": 10.536, "positions_angstrom": {"Al": [[1.63, 9.12, 7.0], [4.72, 2.48, 6.14], [7.01, 1.72, 8.83], [10.53, 0.32, 3.29], [8.07, 4.35, 4.05], [8.56, 8.48, 2.18], [5.94, 4.09, 8.11], [10.44, 3.32, 3.51], [7.61, 4.47, 10.41], [4.1, 8.13, 7.41], [5.45, 10.43, 7.58], [6.01, 4.38, 2.33], [10.16, 4.31, 1.1], [1.82, 1.66, 5.12], [1.7, 4.25, 5.23], [5.95, 8.94, 3.48], [7.73, 2.26, 6.36], [4.15, 0.69, 3.82], [6.65, 8.34, 8.6], [3.62, 5.23, 7.0]], "B": [[5.2, 4.97, 10.31], [6.64, 7.4, 2.06], [9.62, 8.95, 6.67], [5.06, 0.87, 10.26], [5.07, 8.14, 1.38], [2.58, 1.78, 8.8], [1.95, 3.53, 0.66], [0.36, 7.23, 9.71], [3.38, 8.65, 0.98], [9.38, 5.52, 7.42], [2.14, 7.78, 4.09], [0.25, 2.89, 7.72], [9.06, 1.27, 1.84], [8.73, 8.34, 8.03]], "Fe": [[3.22, 0.58, 6.93], [2.43, 6.86, 2.05], [4.65, 8.65, 9.86], [3.16, 1.79, 0.18], [3.54, 8.83, 3.02], [4.56, 1.9, 8.56], [8.68, 1.72, 4.11], [7.78, 6.18, 8.48], [1.49, 8.56, 0.15], [1.9, 9.81, 4.58], [9.08, 2.22, 10.39], [6.29, 2.45, 4.13], [0.86, 3.01, 9.56], [3.79, 4.36, 1.27], [6.92, 6.69, 4.2], [8.01, 2.99, 1.99], [6.36, 8.65, 5.98], [6.81, 9.18, 0.61], [2.01, 6.79, 5.95], [0.66, 8.58, 2.7], [10.09, 5.44, 5.58], [2.1, 10.41, 1.65], [9.79, 10.1, 0.9], [5.52, 4.71, 4.99], [7.95, 10.1, 7.13], [7.54, 0.2, 2.79], [5.06, 2.04, 1.95], [3.33, 4.03, 9.34], [10.48, 7.22, 7.67], [0.49, 2.02, 1.4], [9.88, 5.5, 9.48], [0.21, 8.14, 5.14], [8.85, 3.66, 8.24], [8.11, 5.91, 1.91], [4.9, 6.55, 2.64], [10.48, 9.41, 8.81], [1.06, 0.96, 7.69], [8.4, 7.23, 6.19], [4.72, 10.27, 1.34], [5.03, 6.31, 8.78], [1.61, 5.53, 10.48], [10.12, 2.88, 5.9], [7.74, 4.77, 6.35], [0.9, 6.11, 3.73], [10.2, 0.26, 5.85], [3.84, 6.56, 0.22], [2.98, 10.19, 9.26], [6.45, 6.78, 0.14], [7.09, 1.05, 0.71], [8.56, 9.29, 4.62], [8.87, 7.83, 10.11], [2.27, 7.02, 8.69], [2.37, 2.97, 7.19], [9.38, 1.27, 8.16], [3.84, 3.25, 3.91], [10.41, 6.84, 1.27], [1.0, 4.89, 7.6], [5.63, 2.97, 10.47], [1.79, 4.35, 2.53], [4.53, 7.15, 5.03], [4.15, 9.46, 5.41]], "Si": [[8.29, 10.18, 9.58], [9.26, 6.82, 3.83], [3.31, 5.54, 3.92], [6.67, 0.29, 5.08], [2.57, 2.17, 2.39], [0.92, 0.63, 10.11], [6.1, 6.39, 6.67]]}}, "density": {"method": "The volume that VASP's r²SCAN gave after the learned potential's quench.", "known_error": "Against 31 measured amorphous metals it was 3% high on average, and its root-mean-square error in a change was 9%.", "g_per_cm3": 6.1}}